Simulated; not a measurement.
{"formula": "LaNiCu", "space_group": "P-6m2", "property": "optical response and colour of a metal", "method": {"name": "r²SCAN", "program": "dft", "known_error": "In our tests on 21 metals, its reflectance near 633 nm missed the measured one by 4 percentage points in the median, but by 19 to 28 in copper, TiN and AuAl₂, and in an earlier test by 38 in VN."}, "notes": ["The spectrum is that of independent particles, without local fields or spin–orbit coupling. The free electrons' damping isn't calculated, but taken as 0.1 eV. The transitions between bands are smeared by 0.1 eV, and their lifetimes, which would smooth peaks and dips, are left out.", "A reflectance is a flat surface's at normal incidence, and the colour is that of its mirror reflection in daylight. They and ε are means over polarisations. The film is free-standing and has that mean ε, and the sunlight is AM1.5G. The sphere is far smaller than the wavelength, and a value for a range is a mean over photon energy.", "r²SCAN puts the filled d bands of Cu too high, so any transitions from them begin too low, in a true metal by some tenths of an eV. r²SCAN misplaces the f levels of La, so the transitions from or to them are unreliable.", "The lowest plasmon is taken as the first energy at which ε₁ rises through zero with an ε₂ under 2, or under 5 if that zero is sharp. The strongest peak of energy loss can lie far higher. Over 8 eV ε₁ often grazes zero, so the plasmon can be many eV wide, and another zero could have counted. Its energy hasn't been tested against measurement."], "structure": {"cell": {"a": 4.175, "c": 3.94}, "sites": [["La", "1a", 0, 0, 0], ["Ni", "1d", "1/3", "2/3", 0.5], ["Cu", "1f", "2/3", "1/3", 0.5]], "relaxed_in": "r²SCAN", "starting_structure": "a calculated one from the Alexandria database"}, "values": {"unscreened_plasma_energy_of_free_electrons_eV": 3.99, "least_unscreened_plasma_energy_over_polarisations_eV": 3.67, "polarisation_of_plasmon_and_onset": "across c", "lowest_plasmon_eV": 11.3, "interband_onset_eV": null, "reflectance_percent": {"450 nm": 58, "550 nm": 58, "633 nm": 58, "650 nm": 58}, "permittivity_at_633_nm": {"ε1": -3.3, "ε2": 22}, "interband_ε2": {"0.5 eV": 51, "0.75 eV": 43, "1 eV": 31, "1.25 eV": 29, "1.5 eV": 30, "2 eV": 22, "3 eV": 12, "5 eV": 4.5}, "plasmonic_quality_−ε1/ε2_at_633_nm": 0.15, "colour_CIELAB": {"L*": 81, "a*": 0, "b*": 1, "C*": 1}, "sunlight_absorbed_by_an_opaque_piece_percent": 40, "daylight_through_a_10_nm_film_percent": 21, "width_of_hyperbolic_range_eV": 0.0, "absorption_of_a_small_sphere_in_water_um2_per_um3": {"400 to 700 nm": 16, "700 to 1350 nm": 4.9}, "mean_interband_ε2_from_800_to_2500_nm": 35}, "ground_state": {"method": "r²SCAN", "program": "dft", "energy_above_hull_meV_per_atom": 18, "magnetic_order": "none"}, "notes_on_the_results": {"notes": ["The free electrons' plasma energy is 3.99 eV (4.1 across c and 3.7 along c). The plasmon is given for light polarised across c, where the crystal conducts best. That polarisation's ε₁ first rises through zero at 1.16 eV, but with an ε₂ of 30 that is too damped to count as a plasmon. The lowest zero that is sharp, or has little loss, is the plasmon at 11.30 eV.", "Up to 8 eV, the mean ε₂ of the transitions between bands has local peaks of 6.0 at 6.0 eV and 3.0 at 7.4 eV. For light polarised across c, the ε₂ of the transitions between bands is already over 1 at 0.3 eV, the lowest energy that is looked at, so no onset is given. A clear window, in which it stays under 1 just above the plasmon, is looked for only where the plasmon lies under 5 eV.", "At 633 nm, by axis, ε is −6.0 + 23i across c and 1.9 + 21i along c. Depending on the polarisation, it reflects 61% across c and 53% along c, a contrast of 9 points by the unrounded values.", "The absorption of a small sphere of it in water has no strong, clear peak between 0.5 and 5 eV, but rises to 125 μm² per μm³ by 5 eV. The sphere's plasmon needs ε₁ near −3.5 and a small ε₂.", "From 1.38 eV to 2.14 eV, ε₁ is negative for one polarisation and positive for another, and that is the widest of several such stretches. But to count as hyperbolic it has to be larger in size than ε₂ in both, and no such range is 0.05 eV wide. Within that stretch it comes nearest at 1.84 eV, where ε is −5.5 + 25i across c and 2.3 + 21i along c.", "The remaining notes are on the crystal's structure and ground state.", "Another structure of this formula, one built by analogy with a form of ThNiCu, in space group Pmma, lies 11 meV per atom below the crystal."]}, "run_times": {"this_property": ["r²SCAN single point with independent-particle optics (3 atoms, 11×11×11 k-mesh, 61 bands, k·p interpolation between the k-points): 51 s on 4 vCPUs (Intel Xeon)."]}}